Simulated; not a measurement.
{"formula": "Zr3C2N", "space_group": "P-3m1", "property": "relaxed structure and formation energy", "method": {"name": "r²SCAN", "program": "dft", "known_error": "On alloys and other crystals with few anions or none in our tests, it missed measured formation enthalpies by 0.05 eV per atom and volumes by 1.5% on average. Its competing phases and elements may have used any of our builds. Put on one zero, their energies agreed within 0.13 meV per atom in nine of ten, but about one magnetic run in fifty ended in another state."}, "notes": ["A learned potential took the relaxation's first steps, and DFT finished it. No distortion of lower symmetry was looked for, except any that an order of spins or orbitals brings, so the crystal may be unstable against one.", "The hull is built from a list of measured and predicted phases of these elements, in the same method. Most of those were relaxed by a learned potential and then loosely by DFT, which in a few left the potential's cell as it was.", "In our tests the cohesive energies of 22 transition metals missed by 0.4 eV per atom on average, and a compound carries its elements' errors in proportion.", "The states at the Fermi level are averaged over about 0.1 eV.", "A label such as Zr1 counts that element's sites, in the structure's order.", "The formation energy is relative to ω-Zr (lower in r²SCAN than its usual form), graphite and N₂ molecules."], "values": {"formation_energy_eV_per_atom": -1.366, "energy_above_hull_meV_per_atom": 2, "cohesive_energy_eV_per_atom": 7.55, "band_gap_eV": 0.0, "states_at_fermi_level_per_eV_per_atom": 0.17, "unenhanced_sommerfeld_coefficient_mJ_per_K2_per_mol_of_atoms": 0.4, "density_g_per_cm3": 6.76, "volume_Å3_per_atom": 12.76, "magnetic_order": "none", "dimensions_of_bonding": 3, "is_polar": false, "nearest_neighbours_Å": {"Zr–C": 2.29, "Zr–N": 2.35}, "neighbours": {"Zr1": "6 C at 2.36 Å and 12 Zr (6 at 3.28 and 6 at 3.30 Å) [ZrC₆ octahedron]", "Zr2": "3 C at 2.29 Å, 3 N at 2.35 Å and 12 Zr (3 at 3.28, 6 at 3.30 and 3 at 3.35 Å) [ZrC₃N₃ octahedron]", "C": "6 Zr (3 at 2.29 and 3 at 2.36 Å)", "N": "6 Zr at 2.35 Å"}, "lowest_mixture_of_other_formulas": [{"formula": "Zr4C3N", "space_group": "Pm-3m", "share_of_atoms": 0.667, "formation_energy_eV_per_atom": -1.285, "structure_is_from": "our own calculations"}, {"formula": "Zr2CN", "space_group": "I4_1/amd", "share_of_atoms": 0.333, "formation_energy_eV_per_atom": -1.534, "structure_is_from": "our own calculations"}], "energy_above_that_mixture_meV_per_atom": 2}, "structure": {"cell": {"a": 3.304, "c": 8.099}, "sites": [["Zr", "1a", 0, 0, 0], ["Zr", "2d", "1/3", "2/3", 0.3298], ["C", "2d", "1/3", "2/3", 0.8277], ["N", "1b", 0, 0, 0.5]], "relaxed_in": "r²SCAN", "before_relaxation": {"source": "a calculated one from the Open Quantum Materials Database", "space_group": "P-3m1", "cell": {"a": 3.311, "c": 8.114}, "sites": [["Zr", "1a", 0, 0, 0], ["Zr", "2d", "1/3", "2/3", 0.3297], ["C", "2d", "1/3", "2/3", 0.8288], ["N", "1b", 0, 0, 0.5]]}}, "notes_on_the_results": {"notes": ["Through its 6 C, Zr1 shares edges with 12 Zr, and corners with 6 Zr (Zr–C–Zr 178°). Through its 3 C and 3 N, Zr2 shares edges with 12 Zr, and corners with 6 Zr (Zr–C/N–Zr 178 to 180°).", "Another structure of this formula, one from OQMD in space group C2/c, lies 5 meV per atom below the crystal, which counts as a tie, and has nearly the same volume.", "No lower state came from starting with parallel spins."]}, "run_times": {"relaxation_and_ground_state": ["The learned potential PET-MAD, first guess at the structure, which DFT may not use (6 atoms): 9 s on 4 vCPUs (AMD EPYC).", "r²SCAN single point, 5 runs (6 atoms): from 4 s (540 k-points, light settings) to 6 s (1,125 k-points) on 4 vCPUs (AMD EPYC), summing to 26 s.", "r²SCAN relaxation (6 atoms, 605 k-points, 5 steps): 5 s on 4 vCPUs (AMD EPYC).", "r²SCAN single point with band energies (6 atoms, 576 k-points, bands at 323 k-points): 8 s on 4 vCPUs (AMD EPYC).", "Together these used 3.2 vCPU-minutes."]}}